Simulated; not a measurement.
{"title": "H* + H* → H₂(g), at the two atoms of one dimer (Si–H and Si–H) on Si(001)-2×1, with one Ge atom in the nearest like top site that isn't bonded to the site", "sort": "recombinative desorption", "process": "epitaxy on Si from the vapour, or its doping, pretreatment or contamination", "equation": "H* + H* → H₂(g)", "surface": "Si(001)-2×1, with one Ge atom in the nearest like top site that isn't bonded to the site: rows of dimers, eight to a cell. It is clean but for the reacting site. The site is the two atoms of one dimer (Si and Si), which each bear H. In the equation, * marks a group on the surface.", "series": [{"series": "recombinative desorption, as a guest atom changes (reaction: H* + H* → H₂(g); crystal: Si; face: (001)-2×1; cover of the other sites: none; at the two atoms of one dimer (Si–H and Si–H))", "what_changes": "a guest atom", "here": "with one Ge atom in the nearest like top site that isn't bonded to the site"}, {"series": "recombinative desorption, as the reaction changes (crystal: Si; face: (001)-2×1; cover of the other sites: none; site: the two atoms of one dimer; a guest atom: with one Ge atom in the nearest like top site that isn't bonded to the site)", "what_changes": "the reaction", "here": "H* + H* → H₂(g), at the two atoms of one dimer (Si–H and Si–H)"}, {"series": "recombinative desorption, as the cover of the other sites changes (reaction: H* + H* → H₂(g); crystal: Si; face: (001)-2×1; a guest atom: with one Ge atom in the nearest like top site that isn't bonded to the site; at the two atoms of one dimer (Si–H and Si–H))", "what_changes": "the cover of the other sites", "here": "none"}, {"series": "recombinative desorption, as the site changes (reaction: H* + H* → H₂(g); crystal: Si; face: (001)-2×1; cover of the other sites: none; a guest atom: with one Ge atom in the nearest like top site that isn't bonded to the site)", "what_changes": "the site", "here": "at the two atoms of one dimer (Si–H and Si–H)"}], "method": {"slab": "The slab has 7 atomic layers, and was built at the bulk's r²SCAN+rVV10 lattice constants. Its lowest two layers are held, as is the underside's ending of H. The top's reconstruction and cover were chosen, and weren't tested against others. For this record DFT relaxed all but the 64 held atoms of the slab's 146 (GeSi₁₁₁H₃₄), in a periodic cell of 15.37 by 15.37 Å at 90° (2.36 nm²) that is 22.5 Å high.", "dft": "Plane-wave PAW DFT in our DFT code, with a cutoff of 510 eV (around which the plane waves fade out), the single k-point (0.25, 0.25), Gaussian smearing of 0.02 eV and a dipole correction. Each gas is one molecule in a box, at the same cutoff. Structures were converged on r²SCAN+rVV10's own forces, to 0.03 eV/Å unless a doubt says otherwise, by our optimiser, in which a learned potential only chooses the next point. Each energy is then a single point with a search for lower electronic states, magnetic ones included. The values in HSE06-D3(BJ), rev-vdW-DF2 and RPBE are such single points on r²SCAN+rVV10's structures, and not those methods' own minima or saddles. RPBE has no dispersion term, so can put a state that dispersion binds, as it does a large adsorbed molecule, far too high.", "search": "Paths were searched with the potential PET-MAD (PET-MAD-S 1.6, learned from r²SCAN without spin), with D3(BJ) added. From 3 choices of reacting atoms it relaxed 96 poses with the bonds half made, tried to climb from 3 of them to saddles, and drove the bonds from 10 other starts, and found 13 paths, repeats included. 2 of the lowest paths were then tried in DFT. The record gives one that runs downhill from the gas if there is one, and otherwise the lowest, preferring those without side reactions. Each saddle has a negative curvature in DFT, and was followed down on both sides. A lower path, or another reaction altogether, may exist.", "zero_point_terms": "They are harmonic, from the vibrations of 8 atoms at and around the reacting bonds, with all the others held. Each is for r²SCAN+rVV10's own states, and needn't suit a method whose value is between others."}, "known_errors": ["This sort of step missed our check against measurements. Against 6 measured barriers to the desorption of H₂ from Si, Ge and diamond, and of HCl and HBr from Ge, with zero-point terms added and the lowest of our mechanisms for each, r²SCAN+rVV10 was off by 0.33 eV on average (15% of their mean size), and too high in 4. On the same structures the error was 0.34 eV (15%) in HSE06-D3(BJ), 0.43 eV (19%) in rev-vdW-DF2, 0.49 eV (21%) in RPBE. Of 8 differences over 0.3 eV between those cases, r²SCAN+rVV10 had the right sign in 8, and was off by 0.63 eV (39%) on average. Most of the references rest on desorption peaks with an assumed prefactor, and are uncertain by about 15%. The largest misses, on diamond, are each for one mechanism. ", "In 94 random steps of this kind, a second search with two to four times the tries found a path more than 0.1 eV lower, or one with no barrier, in 6, where barriers averaged 1.0 eV. Six slower ones hadn't ended, and neither search can find a mechanism that wasn't among its routes.", "On our structures, mostly of non-metals, VASP's single points repeated 133 of r²SCAN+rVV10's barriers to 0.008 eV on average (1% of their mean size), and 159 reaction energies to 0.012 eV (1%). A finer k-mesh moved such values by under 0.01 eV on average (under 1%), and by 0.17 eV at most.", "Energies are electronic ones, extrapolated to no smearing, with no zero-point, thermal or entropy terms and no spin–orbit coupling. They hold for this slab and coverage, and the slab's size wasn't varied for this case."], "reacting_bonds": {"site_and_mechanism": "the two groups join and leave", "bonds_to_form": ["H145–H146"], "bonds_to_break": ["Si11–H145", "Si12–H146"], "pairs_that_the_search_drew_together": ["Si11–H146"]}, "outcome": "One saddle was found on the path.", "values": [{"quantity": "barrier", "definition": "The energy of the saddle less that of the surface before the step.", "eV": {"r²SCAN+rVV10": 2.46, "HSE06-D3(BJ)": 2.43, "rev-vdW-DF2": 2.31, "RPBE": 2.31}, "agreement": "The slab's 3 methods with dispersion span 0.15 eV, or 6% of r²SCAN+rVV10's value.", "zero_point_term_to_add_eV": {"r²SCAN+rVV10": -0.1}}, {"quantity": "reverse barrier", "definition": "The energy of the saddle less that of the path's end.", "eV": {"r²SCAN+rVV10": 0.46, "HSE06-D3(BJ)": 0.51, "rev-vdW-DF2": 0.58, "RPBE": 0.65}, "agreement": "The slab's 3 methods with dispersion span 0.12 eV, or 26% of r²SCAN+rVV10's value.", "zero_point_term_to_add_eV": {"r²SCAN+rVV10": 0.01}}, {"quantity": "reaction energy", "definition": "The energy of the products apart less that of the surface before the step. It's negative where the step releases energy. The surface after is the lowest of 3 relaxed forms.", "eV": {"r²SCAN+rVV10": 2.07, "HSE06-D3(BJ)": 2.02, "rev-vdW-DF2": 1.79, "RPBE": 1.65}, "agreement": "The slab's 3 methods with dispersion agree on the sign, and span 0.28 eV, or 14% of r²SCAN+rVV10's value. RPBE, without dispersion, has the same sign as r²SCAN+rVV10.", "zero_point_term_to_add_eV": {"r²SCAN+rVV10": -0.16}}, {"quantity": "reaction energy before anything leaves", "definition": "The energy of the path's end less that of the surface before the step.", "eV": {"r²SCAN+rVV10": 2.01, "HSE06-D3(BJ)": 1.92, "rev-vdW-DF2": 1.73, "RPBE": 1.67}, "agreement": "The slab's 3 methods with dispersion agree on the sign, and span 0.28 eV, or 14% of r²SCAN+rVV10's value. RPBE, without dispersion, has the same sign as r²SCAN+rVV10.", "zero_point_term_to_add_eV": {"r²SCAN+rVV10": -0.11}}, {"quantity": "desorption energy of what leaves", "definition": "The energy of the products apart less that of the path's end. It includes the surface's relaxation afterwards, and no barrier to it was searched for.", "eV": {"r²SCAN+rVV10": 0.06, "HSE06-D3(BJ)": 0.1, "rev-vdW-DF2": 0.07, "RPBE": -0.02}, "agreement": "The slab's 3 methods with dispersion agree on the sign, and span 0.04 eV.", "zero_point_term_to_add_eV": {"r²SCAN+rVV10": -0.05}}], "rate_constants": {"about": "log₁₀ of rates in s⁻¹ over one saddle at one site, by harmonic transition-state theory. Each takes its method's energies, and r²SCAN+rVV10's quantum vibrations of the atoms that the zero-point terms cover, with those under 50 cm⁻¹ raised to that. The spread is that of the methods with dispersion. It isn't the whole error, since tunnelling, other paths, anharmonic motion and the other atoms' entropy are left out. None is given where a barrier is too low for the theory, or from a molecule that the method binds by under 3kT. They haven't been checked against measurements, and aren't rates of growth or etching.", "tables": [{"of": "From the surface before the step over the saddle.", "rates": [{"celsius": 400, "log10_per_second": {"r²SCAN+rVV10": -4.4, "HSE06-D3(BJ)": -4.2, "rev-vdW-DF2": -3.3, "RPBE": -3.3}, "spread_in_decades": 1.1}, {"celsius": 600, "log10_per_second": {"r²SCAN+rVV10": -0.3, "HSE06-D3(BJ)": -0.1, "rev-vdW-DF2": 0.6, "RPBE": 0.6}, "spread_in_decades": 0.9}, {"celsius": 800, "log10_per_second": {"r²SCAN+rVV10": 2.3, "HSE06-D3(BJ)": 2.5, "rev-vdW-DF2": 3.0, "RPBE": 3.0}, "spread_in_decades": 0.7}, {"celsius": 1000, "log10_per_second": {"r²SCAN+rVV10": 4.1, "HSE06-D3(BJ)": 4.2, "rev-vdW-DF2": 4.7, "RPBE": 4.7}, "spread_in_decades": 0.6}]}]}, "notes": ["HSE06-D3(BJ)'s values are less sure, since the program warned of the surface before the step, the saddle, the path's end and the surface after the step (dispersion reference change)."], "states": {"about": "All of these are r²SCAN+rVV10's, unless a key names another method. An atom's number is its place in the cell, and a bonded neighbour is any atom within about 1.3 times the sum of the covalent radii, which at a saddle can be a mere contact. Energies count from the surface before the step, with any arriving gas far away. An imaginary wavenumber is from DFT's curvature along a direction that the optimiser's model gave, so its size is a lower limit. Stiff vibrations are the harmonic ones above 1300 cm⁻¹, of the atoms around the reacting bonds alone. Bader's charges are left out where their basins were doubtful, and on a slab with covalent bonds between like atoms, where their signs can mislead. Löwdin's are on another scale, and are too positive by the electrons that their orbitals miss, as their mean shows. A slab's gap and edges are those of the whole thin slab at its k-points, surface states and underside included, so they aren't the material's own. Those points omit Γ, so they can overstate even the slab's gap, and serve only to compare states. Where a molecule has no bound empty level, its LUMO is a state of its box. The dipole is the whole cell's, and is positive where its positive end is on top.", "in_order": [{"state": "the surface before the step", "is": "a minimum", "energy_eV": 0.0, "lengths_Å": {"H145–H146": 3.47, "Si11–H145": 1.49, "Si12–H146": 1.49, "Si11–H146": 3.29}, "stiff_vibrations_per_cm": [2159, 2171], "bonded_neighbours_Å": {"Si11": "H145 1.49, Si23 2.36, Si27 2.36, Si12 2.40", "Si12": "H146 1.49, Si28 2.36, Si24 2.36, Si11 2.40", "H145": "Si11 1.49", "H146": "Si12 1.49"}, "loewdin_charges_e": {"Si11": 0.15, "Si12": 0.18, "H145": -0.04, "H146": -0.04, "mean of all atoms": 0.04}, "gap_eV": {"r²SCAN+rVV10": 0.65, "HSE06-D3(BJ)": 1.03}, "band_edges_from_the_vacuum_eV": {"r²SCAN+rVV10": {"highest_filled": -5.31, "lowest_empty": -4.67}, "HSE06-D3(BJ)": {"highest_filled": -5.48, "lowest_empty": -4.45}}, "dipole_e_Å": -0.25}, {"state": "the path's start", "is": "a minimum", "energy_eV": 0.0, "lengths_Å": {"H145–H146": 3.46, "Si11–H145": 1.49, "Si12–H146": 1.49, "Si11–H146": 3.28}}, {"state": "the saddle", "is": "a saddle", "energy_eV": 2.46, "lengths_Å": {"H145–H146": 0.99, "Si11–H145": 1.67, "Si12–H146": 2.04, "Si11–H146": 1.73}, "angles_deg": {"Si11–H145–H146": 77, "Si12–H146–H145": 150}, "imaginary_wavenumber_per_cm": 891, "stiff_vibrations_per_cm": [1416, 1814], "bonded_neighbours_Å": {"Si11": "H145 1.67, H146 1.73, Si23 2.34, Si27 2.35, Si12 2.45", "Si12": "Si28 2.38, Si24 2.39, Si11 2.45", "H145": "H146 0.99, Si11 1.67", "H146": "H145 0.99, Si11 1.73"}, "loewdin_charges_e": {"Si11": 0.24, "Si12": -0.17, "H145": 0.05, "H146": 0.15, "mean of all atoms": 0.04}, "gap_eV": {"r²SCAN+rVV10": 0.64, "HSE06-D3(BJ)": 1.01}, "dipole_e_Å": -0.21}, {"state": "the path's end", "is": "a minimum", "energy_eV": 2.01, "lengths_Å": {"H145–H146": 0.75, "Si11–H145": 3.08, "Si12–H146": 3.88, "Si11–H146": 3.01}, "stiff_vibrations_per_cm": [4367], "bonded_neighbours_Å": {"Si11": "Si23 2.33, Si27 2.33, Si12 2.35", "Si12": "Si11 2.35, Si28 2.39, Si24 2.39", "H145": "H146 0.75", "H146": "H145 0.75"}, "loewdin_charges_e": {"Si11": 0.25, "Si12": -0.14, "H145": 0.04, "H146": 0.04, "mean of all atoms": 0.04}, "gap_eV": {"r²SCAN+rVV10": 0.6, "HSE06-D3(BJ)": 0.98}, "dipole_e_Å": -0.27}, {"state": "the surface after the step", "is": "a minimum", "bonded_neighbours_Å": {"Si11": "Si23 2.32, Si27 2.33, Si12 2.34", "Si12": "Si11 2.34, Si28 2.39, Si24 2.39"}, "loewdin_charges_e": {"Si11": 0.24, "Si12": -0.13, "mean of all atoms": 0.04}, "gap_eV": {"r²SCAN+rVV10": 0.59, "HSE06-D3(BJ)": 0.97}, "band_edges_from_the_vacuum_eV": {"r²SCAN+rVV10": {"highest_filled": -5.34, "lowest_empty": -4.74}, "HSE06-D3(BJ)": {"highest_filled": -5.5, "lowest_empty": -4.53}}, "dipole_e_Å": -0.3}, {"state": "the leaving gas", "is": "a molecule of H₂", "lengths_Å": {"H145–H146": 0.74}, "stiff_vibrations_per_cm": [4428], "bonded_neighbours_Å": {"H145": "H146 0.74", "H146": "H145 0.74"}, "loewdin_charges_e": {"H145": 0.04, "H146": 0.04, "mean of all atoms": 0.04}, "homo_lumo_gap_eV": {"r²SCAN+rVV10": 10.91, "HSE06-D3(BJ)": 11.49}}]}, "structures": {"about": "Positions in Å of the reacting groups and the atoms that hold them, with the vacuum along +z. The slab is periodic in its plane, so two bonded atoms may be printed a cell apart. The minima and saddles are r²SCAN+rVV10's.", "the path's start": "Si11 8.34 7.68 14.97; Si12 10.74 7.68 15.00; Si23 7.80 5.71 13.80; Si24 11.43 5.79 13.75; Si27 7.80 9.66 13.80; Si28 11.42 9.57 13.76; H145 7.85 7.68 16.38; H146 11.31 7.68 16.38", "the saddle": "Si11 8.50 7.69 14.65; Si12 10.88 7.68 15.20; Si23 7.80 5.63 13.78; Si24 11.42 5.84 13.79; Si27 7.81 9.75 13.77; Si28 11.41 9.53 13.79; H145 8.16 7.69 16.28; H146 9.14 7.69 16.26", "the path's end": "Si11 8.67 7.69 14.52; Si12 10.90 7.68 15.26; Si23 7.78 5.66 13.81; Si24 11.44 5.86 13.80; Si27 7.79 9.72 13.80; Si28 11.43 9.50 13.80; H145 6.95 7.68 17.08; H146 7.64 7.70 17.35"}, "run_times": ["relaxations with the learned potential PET-MAD and D3(BJ) (146 atoms): 86 s on 8 vCPUs (AMD EPYC).", "r²SCAN+rVV10 relaxation in our DFT code, with the learned potential PET-MAD choosing the steps, 8 runs (144 to 146 atoms): 54 to 367 s each on 16 vCPUs (AMD EPYC).", "r²SCAN+rVV10 single point in our DFT code, with a search for lower electronic states, 11 runs (144 to 146 atoms): 119 to 224 s each on 16 vCPUs (AMD EPYC, Intel Xeon).", "search for the step's paths with the learned potential PET-MAD and D3(BJ) (146 atoms): 804 s on 16 vCPUs (AMD EPYC).", "r²SCAN+rVV10 search for saddles and their ends in our DFT code, with the learned potential PET-MAD choosing the steps (146 atoms): 1,341 s on 16 vCPUs (AMD EPYC).", "r²SCAN+rVV10 relaxation of a molecule in our DFT code, with the learned potential PET-MAD choosing the steps (2 atoms): 9 s on 8 vCPUs (AMD EPYC).", "r²SCAN+rVV10 single point of a molecule in our DFT code, with a search for lower electronic states (2 atoms): 24 s on 8 vCPUs (Intel Xeon).", "rev-vdW-DF2 single point of a molecule in our DFT code, with a search for lower electronic states (2 atoms): 10 s on 8 vCPUs (AMD EPYC).", "RPBE single point of a molecule in our DFT code, with a search for lower electronic states (2 atoms): 7 s on 8 vCPUs (AMD EPYC).", "HSE06-D3(BJ) single point of a molecule in our DFT code, with a search for lower electronic states (2 atoms): 13 s on 8 vCPUs (Intel Xeon).", "rev-vdW-DF2 single point in our DFT code, with a search for lower electronic states (146 atoms): 87 s on 16 vCPUs (Intel Xeon).", "RPBE single point in our DFT code, with a search for lower electronic states (146 atoms): 44 s on 16 vCPUs (AMD EPYC).", "HSE06-D3(BJ) single point in our DFT code, with a search for lower electronic states (146 atoms): 20 s on one H200.", "rev-vdW-DF2 single points on 3 structures in our DFT code, with a search for lower electronic states (146 atoms): 193 s on 16 vCPUs (AMD EPYC).", "RPBE single points on 3 structures in our DFT code, with a search for lower electronic states (146 atoms): 115 s on 16 vCPUs (AMD EPYC).", "HSE06-D3(BJ) single points on 3 structures in our DFT code, with a search for lower electronic states (146 atoms): 62 s on one H200.", "r²SCAN+rVV10 force constants by finite differences in our DFT code, 4 runs (144 to 146 atoms): 349 to 720 s each on 16 vCPUs (AMD EPYC, Intel Xeon).", "r²SCAN+rVV10 force constants by finite differences in our DFT code (2 atoms): 24 s on 8 vCPUs (AMD EPYC)."]}